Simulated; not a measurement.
{"title": "Electromigration barriers: the Cu adatom on CuAl2(101)", "crystal": {"formula": "CuAl2", "structure": "θ phase", "space group": "I4/mcm (140)", "r²SCAN conventional cell's edges in Å, and its angles": [6.002, 6.002, 4.799, 90.0, 90.0, 90.0]}, "face": "A bare cut whose top atoms have shifted to the lowest form that was found within its own cell, 0.03 J/m² under the relaxed ideal cut in r²SCAN. The learned potentials PET-MAD and PET-OMat proposed such forms, and DFT relaxed their lowest few. There was no search for a wider reconstruction or for segregation. It has Al and Cu outermost. The face was chosen before that search, among relaxed ideal cuts. Of this plane's 3 cuts this was the lowest in r²SCAN, at the exact composition. Those cuts are all between whole layers. A face with only part of its top layer wasn't among them, and can be lower.", "method": "Plane-wave PAW DFT, in a periodic slab of 192 atoms, 8.6 Å thick, with its lowest layers held, about 15 Å of vacuum and a dipole correction, at the perfect crystal's lattice at 0 K, with no spin–orbit coupling or zero-point energy. The learned potential PET-MAD proposed the starting structures, and gives none of the values. Structures and vibrations are r²SCAN's, without spin, with 0.25 eV of Gaussian smearing and k-points about 0.18 Å⁻¹ apart. Energies are single points on an interpolated mesh that is twice as fine, extrapolated from 0.15 eV of smearing to none, each with a search for lower electronic and magnetic states at 0.27 Å⁻¹. PBEsol and RPBE take those structures, scaled to their own volumes of the crystal. The smooth cutoff's middle is 450 eV in r²SCAN and 360 eV in the others. In our usual cell, of 96 sites, the defect came too near its own image, so the whole search was repeated in this wider one. The runs below include every cell's, and our tests of size began from the usual cells. The chemical potentials come from a bulk cell of 96 sites. The vibrations of form 3, the saddle of hop 2, the saddle of hop 3, the saddle of hop 4, the saddle of hop 5, the saddle of hop 7, the saddle of hop 9, the saddle of hop 10 and the saddle of hop 12 were run separately, in 278 minutes on an H100, and aren't among its listed runs.", "lab_check": "This method missed its lab check. The main method differed from 11 measured barriers of a metal's own adatom, on faces of Al, Cu, Ir, Rh and W, by 22% on average (9 too high), and gave no value for 1 more. Our limit for passing is 20%. Vacancies, formation energies and compounds' faces are unchecked.", "our_tests": "In r²SCAN, on pure metals, larger slabs moved 47 defects' easiest barriers on average by 5% of their mean size (0.29 eV at most, and 8 by over 10%), their formation energies by 10% (0.22 eV, and 22), and 39 activation energies by 4% (0.28 eV, and 7). Denser k-points moved barriers and activation energies by under 1% on average, and δD's prefactor by up to twofold. Compounds' faces weren't tested so. A search can miss a lower form or route. ", "about": "As this defect travels it carries 1 Cu atom with it. A migration barrier is the highest saddle of the lowest route found on which the defect advances without end, over the lowest form that has the same atoms, which needn't lie on that route. How much it carries depends on its number too, so the activation energy adds its formation energy, with atoms taken from or given to the bulk. That is an effective energy at 300 °C, with the chemical potentials that the bulk's single defects set at the exact composition. δD is its number per area in equilibrium, with its vibrations' entropy, times its diffusion coefficient and an atom's volume, on a terrace with no steps or thermal expansion. Neither δD nor the activation energy is given where it forms for under 0.15 eV in this slab, since a face with so cheap a defect wouldn't stay in this form. Rates are from classical harmonic transition-state theory, with the forms in equilibrium with each other, and are poor for barriers under about 0.15 eV. All methods use r²SCAN's vibrations of all the free atoms, in which any mode under 0.8 THz counts as that, but for a saddle's unstable one. Diffusion is that of a walk on the listed hops. A hop with no prefactor of its own takes that of r²SCAN's limiting one, and a form with no vibrations of its own takes the entropy of r²SCAN's lowest. The walk's count of parallel paths can be threefold off. The temperatures stand for a working chip, an accelerated test and the hottest step in making its wiring, at zero pressure. The current's force isn't calculated here. Lengths are in Å, volumes in Å³, charges in e and moments in μB. Bader charges are rough, and are left out where the program found their basins unstable. In r²SCAN the Cu adatom on (101) rests at 0 K as Cu on Al's site and Al adatom, which is 0.32 eV lower, and its barrier counts from there.", "search": {"about": "The potential tried the extra atom's hops, alone and in exchange with a neighbour. The defect could have at most two further misplaced atoms or empty sites, within about 5 Å, and no deeper than 1.6 Å. It sought no saddle over 7 eV. r²SCAN screened the likely hops by single points, and refined the lowest routes by climbing-image elastic bands.", "on the potential": {"forms": 26, "elastic bands": 589}, "in r²SCAN": {"single points": 49, "relaxations": 11, "elastic bands": 14}}, "effective formation energy of its lowest form, eV": {"r²SCAN": 0.2, "PBEsol": 0.18, "RPBE": 0.16, "spread": "0.04 eV, or 23% of their mean size"}, "supercell": [[11.0825, -14.1902, 0.0], [12.1128, 9.4601, 0.0], [0.0, 0.0, 24.0]], "top layers of the clean face, in r²SCAN": {"Al": {"mean Bader charge": 0.83}, "Cu": {"mean Bader charge": -2.17}}, "forms, with energies over each method's lowest": [{"form": 1, "energy, eV": {"r²SCAN": 0.0, "PBEsol": 0.0, "RPBE": 0.0}, "in r²SCAN": {"parts": [{"part": "Cu on Al's site", "site's depth under the top": 1.3, "neighbours": {"Cu": "1 at 2.40, 1 at 2.45", "Al": "1 at 2.53, 1 at 2.54, 1 at 2.59, 1 at 2.63, 2 at 2.71, 1 at 2.78, 1 at 2.89, 2 at 2.91"}, "Bader charge": -1.32}, {"part": "Al adatom", "height over the top": 1.12, "straight beneath": "Cu, 2.7 down", "neighbours": {"Cu": "1 at 2.49, 1 at 2.71", "Al": "1 at 2.66, 1 at 2.70, 1 at 2.74, 1 at 2.76"}, "Bader charge": 0.21}], "the parts' distances from each other, from an antisite's lattice site": [2.39], "structure": {"elements, in order": "Al72Cu36Al60Cu25", "positions": [[13.085, -11.4136, 6.5], [15.4426, -9.5723, 7.1804], [4.3601, 2.1927, 8.3741], [12.9249, -10.1563, 9.0546], [15.4473, -9.5687, 10.2482], [11.7485, -12.4575, 10.9287], [5.6967, -1.9535, 6.5], [8.0543, -0.1122, 7.1804], [8.0543, -2.5374, 8.3741], [5.5366, -0.6962, 9.0546], [8.059, -0.1086, 10.2482], [4.3602, -2.9974, 10.9287], [6.8778, 2.7766, 6.5], [9.2354, 4.6179, 7.1804], [9.2354, 2.1927, 8.3741], [6.7177, 4.0339, 9.0546], [9.2401, 4.6215, 10.2482], [5.5413, 1.7327, 10.9287], [19.1414, -6.6835, 6.5], [21.499, -4.8422, 7.1804], [10.4165, 6.9228, 8.3741], [18.9813, -5.4262, 9.0546], [21.5037, -4.8386, 10.2482], [17.8049, -7.7274, 10.9287], [9.3908, -6.6835, 6.5], [11.7484, -4.8422, 7.1804], [11.7484, -7.2674, 8.3741], [9.2307, -5.4262, 9.0546], [11.7531, -4.8386, 10.2482], [8.0543, -7.7274, 10.9287], [10.572, -1.9535, 6.5], [12.9296, -0.1122, 7.1804], [12.9296, -2.5374, 8.3741], [10.4119, -0.6962, 9.0546], [12.9343, -0.1086, 10.2482], [9.2355, -2.9974, 10.9287], [11.7531, 2.7766, 6.5], [14.1107, 4.6179, 7.1804], [14.1107, 2.1927, 8.3741], [11.593, 4.0339, 9.0546], [14.1154, 4.6215, 10.2482], [10.4166, 1.7327, 10.9287], [12.9342, 7.5067, 6.5], [3.179, -0.1122, 7.1804], [3.179, -2.5374, 8.3741], [0.6613, -0.6962, 9.0546], [3.1837, -0.1086, 10.2482], [11.5977, 6.4628, 10.9287], [14.2661, -6.6835, 6.5], [16.6237, -4.8422, 7.1804], [16.6237, -7.2674, 8.3741], [14.106, -5.4262, 9.0546], [16.6284, -4.8386, 10.2482], [12.9296, -7.7274, 10.9287], [15.4473, -1.9535, 6.5], [17.8049, -0.1122, 7.1804], [17.8049, -2.5374, 8.3741], [15.2872, -0.6962, 9.0546], [17.8096, -0.1086, 10.2482], [14.1108, -2.9974, 10.9287], [16.6284, 2.7766, 6.5], [6.8731, -4.8422, 7.1804], [6.8731, -7.2674, 8.3741], [4.3554, -5.4262, 9.0546], [6.8778, -4.8386, 10.2482], [15.2919, 1.7327, 10.9287], [20.3225, -1.9535, 6.5], [10.5673, -9.5723, 7.1804], [10.5673, -11.9975, 8.3741], [8.0496, -10.1563, 9.0546], [10.572, -9.5687, 10.2482], [18.986, -2.9974, 10.9287], [0.7414, 0.579, 6.8402], [1.9225, 1.5015, 8.7143], [3.1036, 2.4239, 10.5885], [4.4356, -4.1511, 6.8402], [5.6167, -3.2286, 8.7143], [6.7978, -2.3062, 10.5885], [5.6167, 0.579, 6.8402], [6.7978, 1.5015, 8.7143], [7.9789, 2.4239, 10.5885], [6.7978, 5.3091, 6.8402], [7.9789, 6.2316, 8.7143], [9.16, 7.154, 10.5885], [8.1297, -8.8811, 6.8402], [9.3108, -7.9586, 8.7143], [10.4919, -7.0362, 10.5885], [9.3109, -4.1511, 6.8402], [10.492, -3.2286, 8.7143], [11.6731, -2.3062, 10.5885], [10.492, 0.579, 6.8402], [11.6731, 1.5015, 8.7143], [12.8542, 2.4239, 10.5885], [11.6731, 5.3091, 6.8402], [12.8542, 6.2316, 8.7143], [1.9225, -2.3062, 10.5885], [13.005, -8.8811, 6.8402], [14.1861, -7.9586, 8.7143], [15.3672, -7.0362, 10.5885], [14.1862, -4.1511, 6.8402], [15.3673, -3.2286, 8.7143], [16.5484, -2.3062, 10.5885], [15.3673, 0.579, 6.8402], [16.5484, 1.5015, 8.7143], [5.6166, -7.0362, 10.5885], [19.0614, -4.1511, 6.8402], [20.2425, -3.2286, 8.7143], [9.3108, -11.7663, 10.5885], [12.9736, -10.1976, 12.2225], [3.1386, 1.0764, 12.6624], [15.3757, -7.1564, 15.0356], [4.4651, -0.5497, 14.8348], [5.5873, -0.7068, 12.1977], [6.8935, -3.6563, 12.6452], [4.4562, -3.0457, 13.7587], [7.9971, 2.3028, 15.0474], [8.1547, -5.217, 14.8471], [6.7749, 4.017, 12.2006], [8.0419, 1.0816, 12.6467], [5.5975, 1.6966, 13.7921], [9.1844, 7.0416, 15.042], [9.3192, -0.4952, 14.8517], [19.0456, -5.4354, 12.2027], [9.2444, 5.812, 12.6458], [17.8789, -7.75, 13.7743], [9.5336, -11.9089, 15.0315], [10.5122, 4.2424, 14.8508], [9.2898, -5.443, 12.205], [10.5503, -8.3757, 12.6392], [8.1157, -7.744, 13.7789], [11.7376, -2.4374, 15.0488], [11.8303, -10.1528, 14.7986], [10.4657, -0.7089, 12.2034], [11.7625, -3.6564, 12.6447], [9.3288, -3.0151, 13.7775], [12.8826, 2.3079, 15.0419], [13.0327, -5.2263, 14.8478], [11.6477, 4.0225, 12.2051], [12.9165, 1.0795, 12.6462], [10.4865, 1.7114, 13.7838], [2.0128, -2.427, 15.0223], [14.1888, -0.4971, 14.8545], [0.727, -0.7264, 12.2236], [14.1025, 5.8042, 12.638], [11.691, 6.4715, 13.8057], [3.1167, 2.3293, 15.0245], [15.3856, 4.2323, 14.8526], [14.1629, -5.4492, 12.2103], [15.4236, -8.3745, 12.6375], [12.9567, -7.7813, 13.8162], [16.6275, -2.4424, 15.0475], [5.6321, 4.2229, 14.8438], [15.3427, -0.7118, 12.2044], [16.6557, -3.653, 12.6452], [14.2094, -3.0195, 13.7722], [5.6392, -7.1768, 15.0534], [17.9223, -5.2058, 14.8346], [4.4037, -5.4531, 12.205], [17.7883, 1.0814, 12.6443], [15.3593, 1.7079, 13.7821], [6.8443, -2.4434, 15.0432], [19.0669, -0.4723, 14.8575], [8.0983, -10.1587, 12.192], [21.5762, -3.6579, 12.6398], [19.1206, -2.9849, 13.7951], [10.4917, -7.1656, 15.0578], [11.7237, 9.0292, 14.8232], [11.8943, -12.5581, 16.1606], [15.4062, -10.8264, 12.6183], [14.3285, -9.4811, 14.6395], [8.004, -1.3662, 12.6424], [6.9282, -0.0377, 14.6805], [9.1834, 3.3663, 12.6457], [8.1158, 4.7035, 14.6739], [21.4473, -6.1086, 12.6249], [20.4031, -4.7656, 14.6182], [11.7005, -6.1047, 12.6474], [10.6379, -4.7624, 14.6765], [12.8786, -1.3668, 12.6453], [11.7975, -0.0336, 14.6804], [14.0506, 3.3594, 12.6454], [12.9946, 4.7108, 14.6814], [3.1361, -1.3752, 12.6516], [2.078, 0.0004, 14.7695], [16.5728, -6.0966, 12.6439], [15.5208, -4.7606, 14.6757], [17.7596, -1.3676, 12.6493], [16.6637, -0.0431, 14.6742], [6.8163, -6.0957, 12.637], [5.759, -4.7809, 14.6768], [10.4946, -10.8026, 12.6203], [9.4422, -9.4954, 14.6257], [11.8625, -12.5892, 13.4528]]}}}, {"form": 2, "energy, eV": {"r²SCAN": 0.21, "PBEsol": 0.2, "RPBE": 0.18}, "in r²SCAN": {"parts": [{"part": "Cu on Al's site", "site's depth under the top": 1.3}, {"part": "Al adatom", "height over the top": 1.25, "straight beneath": "Al, 2.7 down", "neighbours": {"Cu": "1 at 2.52", "Al": "1 at 2.70, 1 at 2.81, 2 at 2.83, 1 at 2.90"}}], "the parts' distances from each other, from an antisite's lattice site": [5.28]}}, {"form": 3, "energy, eV": {"r²SCAN": 0.32, "PBEsol": 0.32, "RPBE": 0.16}, "in r²SCAN": {"parts": [{"part": "Cu adatom", "height over the top": 0.85, "straight beneath": "Al, 2.4 down", "neighbours": {"Al": "1 at 2.36, 1 at 2.50, 2 at 2.56, 1 at 2.65", "Cu": "1 at 2.52"}}], "its vibrations' entropy over form 1's, in k": -0.2}}, {"form": 4, "energy, eV": {"r²SCAN": 0.5, "PBEsol": 0.52, "RPBE": 0.39}, "in r²SCAN": {"parts": [{"part": "Cu on Al's site", "site's depth under the top": 0.0}, {"part": "Al adatom", "height over the top": 1.2, "straight beneath": "Al, 2.7 down", "neighbours": {"Cu": "1 at 2.50, 1 at 2.54", "Al": "1 at 2.69, 1 at 2.83, 1 at 2.86, 1 at 2.88"}}], "the parts' distances from each other, from an antisite's lattice site": [2.52]}}, {"form": 5, "energy, eV": {"r²SCAN": 0.67, "PBEsol": 0.66, "RPBE": 0.49}, "in r²SCAN": {"parts": [{"part": "Cu on Al's site", "site's depth under the top": 0.0}, {"part": "Al adatom", "height over the top": 1.22, "straight beneath": "Al, 2.7 down", "neighbours": {"Cu": "1 at 2.56, 1 at 2.58", "Al": "1 at 2.70, 1 at 2.74, 1 at 2.78, 1 at 2.84"}}], "the parts' distances from each other, from an antisite's lattice site": [2.84]}}, {"form": 6, "energy, eV": {"r²SCAN": 0.76, "PBEsol": 0.74, "RPBE": 0.55}, "in r²SCAN": {"parts": [{"part": "Cu adatom", "height over the top": -1.08, "straight beneath": "Al, 7.5 down", "neighbours": {"Al": "1 at 2.34, 1 at 2.36, 1 at 2.40, 1 at 2.43, 1 at 2.46", "Cu": "1 at 2.51, 1 at 2.55, 1 at 2.67, 1 at 2.80"}}], "dumbbell": "Cu and Al share Al's site, 2.34 Å apart.", "other atoms far off any site, with that distance": [["Al", 1.51], ["Al", 1.05], ["Al", 0.65]]}}, {"form": 7, "energy, eV": {"r²SCAN": 0.89, "PBEsol": 0.8, "RPBE": 0.69}, "in r²SCAN": {"parts": [{"part": "Cu on Al's site", "site's depth under the top": 0.0}, {"part": "Al adatom", "height over the top": 0.79, "straight beneath": "no atom", "neighbours": {"Cu": "1 at 2.33, 1 at 2.41", "Al": "1 at 2.66, 2 at 2.80"}}], "the parts' distances from each other, from an antisite's lattice site": [1.59], "other atoms far off any site, with that distance": [["Al", 1.1], ["Cu", 0.95], ["Cu", 0.88], ["Al", 0.69]]}}, {"form": 8, "energy, eV": {"r²SCAN": 0.92, "PBEsol": 0.88, "RPBE": 0.67}, "in r²SCAN": {"parts": [{"part": "Cu adatom", "height over the top": -0.56, "straight beneath": "Al, 8.0 down", "neighbours": {"Al": "1 at 2.30, 1 at 2.33, 1 at 2.41, 1 at 2.47, 1 at 2.66", "Cu": "1 at 2.34, 1 at 2.64, 1 at 2.70"}}], "dumbbell": "Cu and Al share Al's site, 2.33 Å apart.", "other atoms far off any site, with that distance": [["Al", 1.36]]}}, {"form": 9, "energy, eV": {"r²SCAN": 1.03, "PBEsol": 0.94, "RPBE": 0.78}, "in r²SCAN": {"parts": [{"part": "Cu adatom", "height over the top": -1.01, "straight beneath": "no atom", "neighbours": {"Al": "3 at 2.33, 1 at 2.40, 1 at 2.70, 1 at 2.73", "Cu": "1 at 2.35, 1 at 2.59, 1 at 2.83"}}], "other atoms far off any site, with that distance": [["Al", 0.7], ["Al", 0.65]]}}, {"form": 10, "energy, eV": {"r²SCAN": 1.08, "PBEsol": 0.98, "RPBE": 0.79}, "in r²SCAN": {"parts": [{"part": "Cu adatom", "height over the top": -0.95, "straight beneath": "no atom", "neighbours": {"Al": "2 at 2.34, 1 at 2.36, 1 at 2.42, 1 at 2.62, 1 at 2.82", "Cu": "1 at 2.35, 1 at 2.68, 1 at 2.74"}}], "other atoms far off any site, with that distance": [["Al", 1.04], ["Al", 0.91], ["Al", 0.82], ["Al", 0.7]]}}], "hops, with energies likewise": [{"hop": 1, "from form": 3, "to form": 4, "moves": ["Cu goes 3.0 Å, from off the sites to Al's site", "Al goes 2.62 Å, from Al's site to off the sites"], "saddle, eV": {"r²SCAN": 0.81, "PBEsol": 0.81, "RPBE": 0.56}}, {"hop": 2, "from form": 5, "to form": 3, "moves": ["Cu goes 3.03 Å, from Al's site to off the sites", "Al goes 2.85 Å, from off the sites to Al's site"], "saddle, eV": {"r²SCAN": 0.98, "PBEsol": 0.94, "RPBE": 0.68}, "r²SCAN Vineyard prefactor from form 1, THz": 1.6, "note": "To within 0.15 Å, its saddle is also that of hop 3, and they share its rate in the diffusion."}, {"hop": 3, "from form": 3, "to form": 8, "moves": ["Cu goes 2.4 Å", "Al goes 1.36 Å, from Al's site to off the sites"], "saddle, eV": {"r²SCAN": 0.98, "PBEsol": 0.94, "RPBE": 0.68}, "r²SCAN Vineyard prefactor from form 1, THz": 1.6, "note": "To within 0.15 Å, its saddle is also that of hop 2, and they share its rate in the diffusion."}, {"hop": 4, "from form": 6, "to form": 8, "moves": ["Al goes 1.49 Å, from off the sites to Al's site"], "saddle, eV": {"r²SCAN": 1.01, "PBEsol": 0.94, "RPBE": 0.73}, "r²SCAN Vineyard prefactor from form 1, THz": 2.8}, {"hop": 5, "from form": 4, "to form": 7, "moves": ["Al goes 1.77 Å"], "saddle, eV": {"r²SCAN": 1.07, "PBEsol": 0.93, "RPBE": 0.85}, "r²SCAN Vineyard prefactor from form 1, THz": 28.0}, {"hop": 6, "from form": 6, "to form": 10, "moves": ["Al goes 1.05 Å, from Al's site to off the sites", "Al goes 0.9 Å, from off the sites to Al's site", "Al goes 0.73 Å", "Cu goes 0.79 Å"], "saddle, eV": {"r²SCAN": 1.08, "PBEsol": 0.97, "RPBE": 0.79}, "note": "To within 0.15 Å, its saddle is also that of hop 7, and they share its rate in the diffusion."}, {"hop": 7, "from form": 10, "to form": 9, "moves": ["Al goes 0.9 Å, from off the sites to Al's site"], "saddle, eV": {"r²SCAN": 1.08, "PBEsol": 0.97, "RPBE": 0.79}, "r²SCAN Vineyard prefactor from form 1, THz": 4.4, "note": "To within 0.15 Å, its saddle is also that of hop 6, and they share its rate in the diffusion."}, {"hop": 8, "from form": 7, "to form": 5, "moves": ["Al goes 3.09 Å", "Al goes 1.33 Å, from off the sites to Al's site", "Cu goes 1.2 Å, from off the sites to Al's site"], "saddle, eV": {"r²SCAN": 1.16, "PBEsol": 1.1, "RPBE": 0.93}, "r²SCAN Vineyard prefactor from form 1, THz": 11.0}, {"hop": 9, "from form": 9, "to form": 7, "moves": ["Al goes 1.67 Å, from Al's site to off the sites", "Al goes 1.24 Å, from Al's site to off the sites", "Cu goes 0.96 Å"], "saddle, eV": {"r²SCAN": 1.18, "PBEsol": 1.08, "RPBE": 0.88}, "r²SCAN Vineyard prefactor from form 1, THz": 29.0, "note": "To within 0.15 Å, its saddle is also that of hop 10, and they share its rate in the diffusion."}, {"hop": 10, "from form": 6, "to form": 7, "moves": ["Al goes 1.7 Å, from Al's site to off the sites", "Al goes 1.5 Å, from off the sites to Al's site", "Al goes 1.24 Å, from Al's site to off the sites", "Cu goes 0.95 Å", "Cu goes 1.1 Å, from Cu's site to off the sites"], "saddle, eV": {"r²SCAN": 1.18, "PBEsol": 1.08, "RPBE": 0.88}, "r²SCAN Vineyard prefactor from form 1, THz": 29.0, "note": "To within 0.15 Å, its saddle is also that of hop 9, and they share its rate in the diffusion."}, {"hop": 11, "from form": 3, "to form": 7, "moves": ["Cu goes 2.35 Å, from off the sites to Cu's site", "Cu goes 1.97 Å, from Cu's site to off the sites", "Al goes 1.59 Å, from Al's site to off the sites", "Al goes 1.11 Å, from Al's site to off the sites"], "saddle, eV": {"r²SCAN": 1.22, "PBEsol": 1.11, "RPBE": 0.9}, "r²SCAN Vineyard prefactor from form 1, THz": 23.0}, {"hop": 12, "from form": 3, "to form": 7, "moves": ["Cu goes 3.84 Å, from off the sites to Cu's site", "Cu goes 1.93 Å, from Cu's site to off the sites", "Al goes 1.58 Å, from Al's site to off the sites", "Al goes 1.04 Å, from Al's site to off the sites"], "saddle, eV": {"r²SCAN": 1.27, "PBEsol": 1.22, "RPBE": 0.9}, "r²SCAN Vineyard prefactor from form 1, THz": 6.1}], "directions": {"along [-1-11]": {"note": "In r²SCAN the lowest routes run no nearer than 76° to this direction, and count by their component. To go straight that way takes a higher hop.", "the hops in one period of r²SCAN's route, each in some orientation and sense": [8, 2, 1, 5], "limiting hop": {"r²SCAN": 8, "PBEsol": 9, "RPBE": 9}, "migration barrier, eV": {"r²SCAN": 1.16, "PBEsol": 1.08, "RPBE": 0.88, "spread": "0.28 eV, or 27% of their mean size"}, "form 1 isn't on this route, whose barrier from its own lowest form is, in eV": {"r²SCAN": 0.85, "PBEsol": 0.77, "RPBE": 0.77}, "each method's limiting saddle over the plain Cu adatom on (101), eV": {"r²SCAN": 0.85, "PBEsol": 0.76, "RPBE": 0.72}, "activation energy, with its formation, eV": {"r²SCAN": 1.36, "PBEsol": 1.27, "RPBE": 1.04, "spread": "0.33 eV, or 27% of their mean size"}, "rates": {"r²SCAN unstable mode, i THz": 1.0, "r²SCAN Vineyard prefactor from form 1, in the fixed cell, THz": 11.0, "modes too soft to be harmonic, which count as 0.8 THz, with a slightly unstable one negative": [0.8], "prefactor in a method with another limiting hop or lowest form, from r²SCAN's vibrations of those, as used, THz": {"PBEsol": 29.0, "RPBE": 29.0}, "log10 of the passages over one such saddle each way, per second, over the number of defects in the lowest form": {"100 °C": {"r²SCAN": -2.7, "PBEsol": -1.2, "RPBE": 1.6, "spread": 4.3}, "300 °C": {"r²SCAN": 2.8, "PBEsol": 3.9, "RPBE": 5.7, "spread": 2.9}, "400 °C": {"r²SCAN": 4.3, "PBEsol": 5.4, "RPBE": 6.9, "spread": 2.6}}}, "log10 of the defect's own diffusion coefficient at 300 °C, in cm²/s": {"r²SCAN": -12.1, "PBEsol": -11.2, "RPBE": -9.3}, "log10 of δD, in cm³/s": {"100 °C": {"r²SCAN": -28.7, "PBEsol": -27.1, "RPBE": -23.8, "spread": 4.9}, "300 °C": {"r²SCAN": -22.1, "PBEsol": -21.1, "RPBE": -18.9, "spread": 3.2}, "400 °C": {"r²SCAN": -20.2, "PBEsol": -19.4, "RPBE": -17.6, "spread": 2.6}}, "limiting saddle, in r²SCAN": {"moving atoms": [{"element": "Al", "off the straight line": 0.34, "neighbours": {"Cu": "1 at 2.37, 1 at 2.56", "Al": "1 at 2.65, 1 at 2.92"}}, {"element": "Al", "off the straight line": 0.05, "neighbours": {"Cu": "1 at 2.39, 1 at 2.44, 1 at 2.78", "Al": "1 at 2.68, 1 at 2.73, 2 at 2.79, 1 at 2.92, 1 at 2.98"}}, {"element": "Cu", "off the straight line": 0.11, "neighbours": {"Cu": "1 at 2.34, 1 at 2.59, 1 at 2.87", "Al": "1 at 2.37, 1 at 2.41, 1 at 2.46, 1 at 2.58, 1 at 2.78, 1 at 2.79"}}], "structure": {"elements, in order": "Al72Cu36Al60Cu25", "positions": [[13.085, -11.4136, 6.5], [15.4426, -9.5723, 7.1804], [4.3601, 2.1927, 8.3741], [12.9249, -10.1563, 9.0546], [15.4473, -9.5687, 10.2482], [11.7485, -12.4575, 10.9287], [5.6967, -1.9535, 6.5], [8.0543, -0.1122, 7.1804], [8.0543, -2.5374, 8.3741], [5.5366, -0.6962, 9.0546], [8.059, -0.1086, 10.2482], [4.3602, -2.9974, 10.9287], [6.8778, 2.7766, 6.5], [9.2354, 4.6179, 7.1804], [9.2354, 2.1927, 8.3741], [6.7177, 4.0339, 9.0546], [9.2401, 4.6215, 10.2482], [5.5413, 1.7327, 10.9287], [19.1414, -6.6835, 6.5], [21.499, -4.8422, 7.1804], [10.4165, 6.9228, 8.3741], [18.9813, -5.4262, 9.0546], [21.5037, -4.8386, 10.2482], [17.8049, -7.7274, 10.9287], [9.3908, -6.6835, 6.5], [11.7484, -4.8422, 7.1804], [11.7484, -7.2674, 8.3741], [9.2307, -5.4262, 9.0546], [11.7531, -4.8386, 10.2482], [8.0543, -7.7274, 10.9287], [10.572, -1.9535, 6.5], [12.9296, -0.1122, 7.1804], [12.9296, -2.5374, 8.3741], [10.4119, -0.6962, 9.0546], [12.9343, -0.1086, 10.2482], [9.2355, -2.9974, 10.9287], [11.7531, 2.7766, 6.5], [14.1107, 4.6179, 7.1804], [14.1107, 2.1927, 8.3741], [11.593, 4.0339, 9.0546], [14.1154, 4.6215, 10.2482], [10.4166, 1.7327, 10.9287], [12.9342, 7.5067, 6.5], [3.179, -0.1122, 7.1804], [3.179, -2.5374, 8.3741], [0.6613, -0.6962, 9.0546], [3.1837, -0.1086, 10.2482], [11.5977, 6.4628, 10.9287], [14.2661, -6.6835, 6.5], [16.6237, -4.8422, 7.1804], [16.6237, -7.2674, 8.3741], [14.106, -5.4262, 9.0546], [16.6284, -4.8386, 10.2482], [12.9296, -7.7274, 10.9287], [15.4473, -1.9535, 6.5], [17.8049, -0.1122, 7.1804], [17.8049, -2.5374, 8.3741], [15.2872, -0.6962, 9.0546], [17.8096, -0.1086, 10.2482], [14.1108, -2.9974, 10.9287], [16.6284, 2.7766, 6.5], [6.8731, -4.8422, 7.1804], [6.8731, -7.2674, 8.3741], [4.3554, -5.4262, 9.0546], [6.8778, -4.8386, 10.2482], [15.2919, 1.7327, 10.9287], [20.3225, -1.9535, 6.5], [10.5673, -9.5723, 7.1804], [10.5673, -11.9975, 8.3741], [8.0496, -10.1563, 9.0546], [10.572, -9.5687, 10.2482], [18.986, -2.9974, 10.9287], [0.7414, 0.579, 6.8402], [1.9225, 1.5015, 8.7143], [3.1036, 2.4239, 10.5885], [4.4356, -4.1511, 6.8402], [5.6167, -3.2286, 8.7143], [6.7978, -2.3062, 10.5885], [5.6167, 0.579, 6.8402], [6.7978, 1.5015, 8.7143], [7.9789, 2.4239, 10.5885], [6.7978, 5.3091, 6.8402], [7.9789, 6.2316, 8.7143], [9.16, 7.154, 10.5885], [8.1297, -8.8811, 6.8402], [9.3108, -7.9586, 8.7143], [10.4919, -7.0362, 10.5885], [9.3109, -4.1511, 6.8402], [10.492, -3.2286, 8.7143], [11.6731, -2.3062, 10.5885], [10.492, 0.579, 6.8402], [11.6731, 1.5015, 8.7143], [12.8542, 2.4239, 10.5885], [11.6731, 5.3091, 6.8402], [12.8542, 6.2316, 8.7143], [1.9225, -2.3062, 10.5885], [13.005, -8.8811, 6.8402], [14.1861, -7.9586, 8.7143], [15.3672, -7.0362, 10.5885], [14.1862, -4.1511, 6.8402], [15.3673, -3.2286, 8.7143], [16.5484, -2.3062, 10.5885], [15.3673, 0.579, 6.8402], [16.5484, 1.5015, 8.7143], [5.6166, -7.0362, 10.5885], [19.0614, -4.1511, 6.8402], [20.2425, -3.2286, 8.7143], [9.3108, -11.7663, 10.5885], [12.9751, -10.1688, 12.2012], [3.2277, 1.0649, 12.6477], [11.8497, -12.4962, 13.7582], [15.4056, -7.1737, 15.0598], [4.4952, -0.4471, 14.8453], [5.6196, -0.7223, 12.2347], [6.8934, -3.6681, 12.6934], [4.3957, -3.0619, 13.7993], [8.0956, 2.3737, 15.0345], [8.1851, -5.4913, 14.8742], [6.7674, 4.0297, 12.1987], [8.0803, 1.0979, 12.64], [5.638, 1.7782, 13.7643], [9.1957, 7.0364, 15.0591], [9.3866, -0.3819, 14.862], [19.0297, -5.44, 12.2015], [9.2258, 5.8252, 12.6444], [17.8746, -7.7194, 13.7668], [9.3554, -11.9263, 15.0519], [10.4912, 4.2481, 14.8546], [9.2768, -5.4255, 12.2188], [10.5912, -8.3977, 12.64], [8.1425, -7.8434, 13.7212], [11.665, -2.3842, 15.0358], [11.8518, -9.9685, 14.8489], [10.4687, -0.711, 12.2141], [11.5776, -3.6106, 12.6584], [9.0832, -2.9467, 14.1559], [12.9556, 2.3036, 15.0496], [12.975, -5.2242, 14.8525], [11.6555, 4.028, 12.1988], [12.9761, 1.0702, 12.6391], [10.5627, 1.7497, 13.7278], [1.94, -2.4389, 15.0543], [14.2226, -0.5219, 14.8422], [0.7142, -0.7115, 12.1964], [14.0851, 5.8093, 12.6432], [11.6672, 6.4542, 13.7929], [3.1538, 2.295, 15.0431], [15.3561, 4.2017, 14.8661], [14.1349, -5.4377, 12.1959], [15.4305, -8.3643, 12.6446], [13.0046, -7.7362, 13.7872], [16.5531, -2.4576, 15.0472], [5.6257, 4.2917, 14.8548], [15.3324, -0.7229, 12.1943], [16.5955, -3.6487, 12.6436], [14.1448, -3.0477, 13.7633], [5.7029, -7.2427, 15.0601], [17.8729, -5.2081, 14.8519], [4.421, -5.449, 12.2191], [17.7901, 1.0619, 12.6311], [15.3967, 1.7037, 13.7788], [7.1752, -3.4874, 16.2929], [19.0884, -0.5295, 14.854], [8.1034, -10.198, 12.19], [21.4969, -3.6551, 12.643], [19.0549, -3.029, 13.7758], [10.5231, -7.1701, 15.0224], [11.6909, 8.9775, 14.8508], [15.3788, -10.8017, 12.6312], [14.3107, -9.4939, 14.673], [8.0656, -1.3478, 12.6148], [6.4696, -2.0765, 14.5244], [9.1867, 3.3865, 12.6368], [8.1046, 4.7457, 14.676], [21.4436, -6.0949, 12.6401], [20.3685, -4.7686, 14.6734], [11.6842, -6.0792, 12.6412], [10.581, -4.7292, 14.6774], [12.8562, -1.378, 12.6501], [11.8555, 0.0168, 14.6815], [14.0682, 3.3626, 12.639], [12.9657, 4.6957, 14.672], [3.1181, -1.3765, 12.6373], [2.0828, -0.0438, 14.6767], [16.556, -6.0832, 12.6327], [15.4684, -4.7777, 14.6741], [17.7465, -1.3811, 12.6366], [16.6917, -0.0635, 14.6677], [6.8302, -6.1259, 12.6441], [5.7353, -4.8481, 14.6732], [10.519, -10.8433, 12.6441], [9.4666, -9.5375, 14.6782], [7.0257, 0.1843, 14.734]]}}}, "across [-1-11]": {"note": "In r²SCAN the lowest routes run no nearer than 14° to this direction, and count by their component. To go straight that way takes a higher hop.", "the hops in one period of r²SCAN's route, each in some orientation and sense": [8, 2, 1, 5], "limiting hop": {"r²SCAN": 8, "PBEsol": 9, "RPBE": 9}, "energies and rates": "the same as along [-1-11]", "log10 of the defect's own diffusion coefficient at 300 °C, in cm²/s": {"r²SCAN": -11.5, "PBEsol": -10.8, "RPBE": -9.1}, "log10 of δD, in cm³/s": {"100 °C": {"r²SCAN": -27.9, "PBEsol": -26.5, "RPBE": -23.5, "spread": 4.4}, "300 °C": {"r²SCAN": -21.5, "PBEsol": -20.6, "RPBE": -18.7, "spread": 2.8}, "400 °C": {"r²SCAN": -19.8, "PBEsol": -19.0, "RPBE": -17.4, "spread": 2.4}}}}, "in a cell of 96 sites, which isn't used": {"effective formation energy, eV": {"r²SCAN": 0.21, "PBEsol": 0.18, "RPBE": 0.15}, "migration barrier, eV": {"along [-1-11]": {"r²SCAN": 1.18, "PBEsol": 1.06, "RPBE": 0.79}, "across [-1-11]": {"r²SCAN": 1.18, "PBEsol": 1.06, "RPBE": 0.79}}}, "for reference, copper's adatom on (111), calculated alike": {"migration barrier, eV": {"r²SCAN": 0.05, "PBEsol": 0.05, "RPBE": 0.05}, "activation energy, with its formation, eV": {"r²SCAN": 0.94, "PBEsol": 0.99, "RPBE": 0.75}}, "doubts": ["Some of these results are doubtful; see the notes after them."], "notes_on_the_results": {"doubts": ["The potential's search left paths untried or unsettled that might be lower.", "In r²SCAN the Al vacancy on (101) forms for under 0.15 eV, so in equilibrium this face wouldn't stay in this form."]}, "run_times": ["r²SCAN relaxation of the crystal, and its stresses in each functional, in the DFT code (6 atoms): 61 s on 16 vCPUs (AMD EPYC).", "r²SCAN relaxation of the clean face in the DFT code (16 atoms): 10 s on 16 vCPUs (AMD EPYC).", "r²SCAN relaxation, 20 runs (96 to 193 atoms): 10 to 21 s each on one H100.", "r²SCAN single point, with a search for lower electronic states, in the DFT code, 37 runs (96 to 193 atoms): 22 to 51 s each on one H100.", "PBEsol single point, with a search for lower electronic states, in the DFT code, 36 runs (96 to 193 atoms): 14 to 28 s each on one H100.", "RPBE single point, with a search for lower electronic states, in the DFT code, 37 runs (96 to 193 atoms): 14 to 25 s each on one H100.", "r²SCAN vibrations in the DFT code (96 atoms): 72 s on one H100.", "search for forms and paths on a learned potential, 2 runs (97 to 193 atoms): 5,611 to 15,994 s each on 16 vCPUs (AMD EPYC).", "r²SCAN single points on proposed structures in the DFT code, 7 runs (97 atoms): 57 to 316 s each on 16 vCPUs (AMD EPYC, Intel Xeon).", "r²SCAN relaxation, 6 runs (97 atoms): 52 to 241 s each on 16 vCPUs (AMD EPYC, Intel Xeon).", "r²SCAN climbing-image elastic band in the DFT code, 3 runs (97 atoms): 368 to 739 s each on 16 vCPUs (AMD EPYC).", "r²SCAN climbing-image elastic band in the DFT code, 22 runs (97 to 193 atoms): 27 to 77 s each on one H100.", "r²SCAN vibrations, for some of the atoms, in the DFT code, 25 runs (97 to 193 atoms): 109 to 332 s each on one H100.", "r²SCAN vibrations in the DFT code (192 atoms): 5,167 s on 16 vCPUs (AMD EPYC).", "r²SCAN single points on proposed structures in the DFT code, 10 runs (193 atoms): 12 to 31 s each on one H100.", "r²SCAN single point, with a search for lower electronic states, in the DFT code, in which at least one calculation stopped for want of memory, 3 runs (193 atoms): 679 to 1,887 s each on 16 vCPUs (AMD EPYC, Intel Xeon).", "PBEsol single point, with a search for lower electronic states, in the DFT code (193 atoms): 427 s on 16 vCPUs (Intel Xeon Platinum 8488C).", "r²SCAN vibrations, for some of the atoms, in the DFT code, 2 runs (193 atoms): 15,521 to 19,943 s each on 16 vCPUs (Intel Xeon, Intel Xeon 6975P-C).", "search for forms and paths on a learned potential (193 atoms): 9,026 s on 32 vCPUs (AMD EPYC)."]}